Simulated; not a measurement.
{"formula": "Pt2Au3Zn4", "space_group": "C2/m", "property": "plasma frequency and Fermi velocity", "method": {"name": "r²SCAN", "program": "The DFT code and BoltzTraP2 26.3.1", "known_error": "In our tests on 28 metals, its plasma frequencies missed the measured ones by 13% in the median and were mostly too high, most of all in the magnets Fe and FeSn, at 1.7 and 2.6 times the measured."}, "notes": ["BoltzTraP2 interpolated the bands from 1139 irreducible k-points. The sums over the Fermi surface are at 300 K, without spin–orbit coupling. The plasma frequency is Drude's, unscreened. All electrons are taken to have one mean free path λ, which isn't calculated. Correlations that make electrons heavier are left out."], "values": {"plasma_frequency_eV": 6.89, "rms_fermi_velocity_1e5_m_per_s": 11.3, "resistivity_times_mean_free_path_1e-16_ohm_m2": 12.1, "lowest_plasma_frequency_eV": 5.94, "highest_plasma_frequency_eV": 7.74, "resistivity_times_mean_free_path_along_best_axis_1e-16_ohm_m2": 9.83, "resistivity_times_mean_free_path_along_worst_axis_1e-16_ohm_m2": 15.2}, "structure": {"cell": {"a": 8.293, "b": 4.023, "c": 8.368, "beta": 101.39}, "sites": [["Pt", "4i", 0.3345, 0, 0.7914], ["Au", "2a", 0, 0, 0], ["Au", "4i", 0.3343, 0, 0.4253], ["Zn", "4i", 0.0066, 0, 0.3311], ["Zn", "4i", 0.3343, 0, 0.1093]], "relaxed_in": "r²SCAN", "starting_structure": "a calculated one from the Alexandria database"}, "ground_state": {"method": "r²SCAN", "program": "dft", "energy_above_hull_meV_per_atom": 40, "magnetic_order": "none"}, "notes_on_the_results": {"notes": ["The plasma frequency is 7.74 eV at 2° from a, 6.88 along b and 5.94 at 2° from the normal to the ab plane, with a root mean square of 6.89. On their own k-mesh, these sums have 0.22 states per eV and atom at the Fermi level.", "The resistivity times λ is 9.83 × 10⁻¹⁶ Ω m² at 3° from a, 12.4 along b and 15.2 at 3° from the normal to the ab plane, with a harmonic mean of 12.1."]}, "run_times": {"this_property": ["r²SCAN single point with band energies, 5 runs (9 atoms, 300 k-points): from 9 s (bands at 164 k-points) to 24 s (bands at 1,139 k-points) on 16 vCPUs (AMD EPYC), summing to 88 s.", "BoltzTraP2, band interpolation and Boltzmann transport, 3 runs (9 atoms, 5 bands): from 8 s (164 irreducible k-points) to 13 s (1,139 irreducible k-points) on 4 vCPUs (AMD EPYC), summing to 30 s.", "Together these used 25 vCPU-minutes."]}}